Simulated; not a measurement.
{"reaction": "BBr3(AsH3) → BBr3 + AsH3", "what": "Loss of AsH3 from (arsine)tribromoboron as a neutral molecule, in the gas", "ligands": {"AsH3": "arsine"}, "about": "Each species is calculated as one uncharged molecule in vacuum, in its lowest form found, whatever its form in a real solid, liquid or vapour. Molecules are chosen to fill series, and some have never been made.", "series": ["Loss of AsH3 from MBr3(AsH3) as a neutral molecule, in the gas", "Loss of L from BBr3L as a neutral molecule, in the gas", "Loss of AsH3 from B(AsH3)Z3 as a neutral molecule, in the gas"], "method": {"program": "The DFT code, in Gaussian basis sets, with all electrons and scalar relativity (X2C).", "structures": "Shapes, conformers and spins were searched with the learned potential OrbMol-v2. The lowest few of each spin were then relaxed in PBE0-D3(BJ), which also gave the harmonic vibrations. That used x2c-TZVPPall on C and H, and the energies' basis on other atoms.", "energies": "Single points on those structures, each with a search for lower electronic states, in x2c-TZVPPall (quadruple zeta from K on) with added diffuse functions, and with no counterpoise correction. Open shells are unrestricted, and so is a singlet where that lowers it. Each species has the spin that is lowest in ωB97M-V, which is the main method. ωB97M(2) is a double hybrid.", "CCSD(T)": "On restricted Hartree–Fock orbitals, in x2c-TZVPPall, plus MP2's change on going to x2c-QZVPPall with added diffuse functions. Hf to Hg instead have cc-pwCVTZ-PP and cc-pwCVQZ-PP, with core potentials. The valence is correlated, with any shells just under it, and the rest is frozen. It isn't extrapolated to a complete basis.", "thermal_terms": "An ideal gas at 1 bar, of rigid rotors with PBE0-D3(BJ)'s unscaled harmonic vibrations. The entropy of modes under about 100 cm⁻¹ is damped by Grimme's formula. Only one conformer counts, so entropies and free energies of floppy molecules are rough. All the methods share these terms, and the spin–orbit shift.", "charges_and_bond_orders": "Intrinsic charges and spin populations come from the DFT code's own form of intrinsic atomic orbitals, and bond orders are Wiberg–Mayer indices in similar orbitals.", "spin_orbit_coupling": "Only degenerate radicals' first-order lowering is counted, from their PBE0 orbitals, or for a free atom from the DFT code's built-in PBE atom."}, "check_against_measurements": "On 25 measured binding enthalpies of neutral ligands (mostly CO on transition metals, and amines and ethers on group 13), ωB97M-V is off by a mean of 13 kJ/mol (12%), and misses the marks that were set beforehand. Its changes between like molecules are 52% off, and 23 of the 27 clear ones have the right sign. The other methods' mean errors are PBE0-D3(BJ) 14% (a miss), r²SCAN-D4 17% (a miss), ωB97M(2) 27% (a miss), CCSD(T) 9.9% on 18. CCSD(T)'s leaves out 2 cases with a free Cu atom or opposed spins, withheld by a rule made after this check showed that such values can be far off.", "check_of_the_search": "Of 139 random reactions that were searched again, with 2.5 times the effort and other random starts, 0 of 263 species and 2 of 32 saddles came out over 4 kJ/mol lower. The largest fall in a barrier was 41 kJ/mol (13%). The reaction enthalpies moved by a mean of 0.1 kJ/mol (0.04%). That leaves out 1 whose repeat hadn't ended.", "products_less_reactants": {"enthalpy_at_298_K_kJ_per_mol": {"ωB97M-V": 9.7, "PBE0-D3(BJ)": 23.3, "r²SCAN-D4": 9.8, "ωB97M(2)": 14.3, "CCSD(T)": 12.2}, "agreement": "The 5 values agree on its sign. They span 14 kJ/mol, or 140% of ωB97M-V's.", "its_parts_kJ_per_mol": {"ωB97M-V electronic energy": 17.1, "spin–orbit shift": 0.0, "PBE0-D3(BJ) zero-point energy": -8.3, "heating to 298 K": 1.0}, "PBE0-D3(BJ)_entropy_at_298_K_J_per_mol_K": 149, "ωB97M-V_Gibbs_energy_at_1_bar_kJ_per_mol": {"298 K": -35, "500 K": -66, "700 K": -97}, "D3(BJ)_dispersion's_part_of_PBE0's_value_kJ_per_mol": 14.5}, "the_broken_bond_in_PBE0-D3(BJ)": {"ligand": "AsH3", "distances_Å": {"B–As": 2.092}, "bond_order": 0.83, "relaxed_force_constant_N_per_m": 112, "ligand's_intrinsic_charge_e": 0.59, "ligand's_Bader_charge_e": 0.29, "electronic_energy_to_part_the_unrelaxed_fragments_kJ_per_mol": 125, "their_relaxation_afterwards_kJ_per_mol": {"the rest": -75, "the ligand": -19}}, "ceilings_on_the_rate": {"method": "A rough ceiling, as no path was searched: the equilibrium constant, times the rate at which the two products would rejoin if every collision of hard spheres 5 Å across did so, and at most kT/h. A barrier to rejoining, a change of spin or the need to line up makes the real rate lower, perhaps by powers of ten. It's the forward rate alone, in the high-pressure limit, so a small molecule at a reactor's pressure can be far slower, and a surface far faster. The rates aren't checked against measurements, and an error of 10 kJ/mol changes one 8-fold at 300 °C. The methods share their entropies, whose error can be tenfold too, and isn't in the spread.", "200 °C": "In every method it's at the cap that kT/h sets, 10^13.0 per s, so the energies don't limit it.", "300 °C": "In every method it's at the cap that kT/h sets, 10^13.1 per s, so the energies don't limit it.", "400 °C": "In every method it's at the cap that kT/h sets, 10^13.1 per s, so the energies don't limit it."}, "species": [{"species": "BBr3(AsH3)", "name": "(arsine)tribromoboron", "formula": "H3AsBBr3", "spin": "singlet", "starts_relaxed": {"by the learned potential": 32, "by DFT, until clearly higher": 6}, "in_PBE0-D3(BJ)": {"bonds_to_the_centre": [{"ligand": "Br", "count": 3, "distances_Å": {"B–Br": 1.982}, "bond_order": 1.0, "relaxed_force_constant_N_per_m": 192, "ligand's_intrinsic_charge_e": -0.13}, {"ligand": "AsH3", "count": 1, "distances_Å": {"B–As": 2.092}, "bond_order": 0.83, "relaxed_force_constant_N_per_m": 112, "ligand's_intrinsic_charge_e": 0.59}], "angles_degrees": {"As–B–Br": [104], "Br–B–Br": [114]}, "centre's_charge_e": {"intrinsic": -0.21, "Bader": 1.38}, "dipole_moment_D": 5.14, "highest_filled_level_eV": -7.58, "orbital_gap_eV": 6.52, "zero_point_energy_kJ_per_mol": 81.4, "entropy_at_298_K_J_per_mol_K": 397, "strongest_harmonic_infrared_bands_[cm⁻¹,km/mol]": [[560, 125], [686, 262], [892, 63], [2283, 69], [2317, 53]], "atoms_Å": "B 0.000 0.000 0.000; Br -0.584 -1.365 -1.313; Br -1.428 1.256 0.561; Br 1.092 -0.713 1.493; As 1.336 1.197 -1.076; H 0.773 1.884 -2.281; H 1.955 2.332 -0.321; H 2.535 0.499 -1.640"}}, {"species": "BBr3", "name": "boron tribromide", "formula": "BBr3", "spin": "singlet", "starts_relaxed": {"by the learned potential": 16, "by DFT, until clearly higher": 3}, "in_PBE0-D3(BJ)": {"bonds_to_the_centre": [{"ligand": "Br", "count": 3, "distances_Å": {"B–Br": 1.894}, "bond_order": 1.24, "relaxed_force_constant_N_per_m": 291, "ligand's_intrinsic_charge_e": 0.02}], "angles_degrees": {"Br–B–Br": [120]}, "centre's_charge_e": {"intrinsic": -0.05, "Bader": 1.67}, "dipole_moment_D": 0.0, "highest_filled_level_eV": -8.27, "orbital_gap_eV": 6.2, "zero_point_energy_kJ_per_mol": 15.8, "entropy_at_298_K_J_per_mol_K": 324, "strongest_harmonic_infrared_bands_[cm⁻¹,km/mol]": [[834, 570]], "atoms_Å": "B 0.000 0.000 0.000; Br 0.045 -1.893 -0.015; Br -1.156 0.911 1.192; Br 1.111 0.983 -1.178"}}, {"species": "AsH3", "name": "arsine", "formula": "H3As", "smiles": "[AsH3]", "spin": "singlet"}], "run_times": ["search over shapes, conformers and spins, with the learned potential OrbMol-v2, 3 runs (4 to 8 atoms): 16 to 51 s each on 4 vCPUs (AMD EPYC).", "PBE0-D3(BJ) relaxations and vibrations, in the DFT code, 3 runs (4 to 8 atoms): 25 to 1,088 s each on 4 vCPUs (AMD EPYC).", "single points in four functionals, with PBE0's charges and bond orders, in the DFT code, 3 runs (4 to 8 atoms): 11 to 164 s each on 4 vCPUs (AMD EPYC).", "CCSD(T) in a triple-zeta basis, and MP2 in a quadruple-zeta one, in the DFT code (8 atoms): 105 s on 16 vCPUs (AMD EPYC).", "CCSD(T) in a triple-zeta basis, and MP2 in a quadruple-zeta one, in the DFT code (4 atoms): 27 s on 8 vCPUs (AMD EPYC).", "CCSD(T) in a triple-zeta basis, and MP2 in a quadruple-zeta one, in the DFT code (4 atoms): 5 s on 4 vCPUs (AMD EPYC).", "PBE0-D3(BJ) single points of the two unrelaxed fragments, in the DFT code (4 atoms): 14 s on 4 vCPUs (AMD EPYC)."]}